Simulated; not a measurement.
{"material": "amorphous Si₈₀Ti₂₀ oxide", "family": "silicate glasses and oxynitrides", "design": {"base": "Si", "second": "Ti", "second_percent": 20, "third": null, "third_percent": 0, "fourth": null, "fourth_percent": 0, "nitrogen": 0}, "nominal_atomic_percent": {"O": 66.67, "Si": 26.67, "Ti": 6.67}, "method": "One cell of this glass, which learned potentials quenched from the melt and DFT then relaxed. One cell's values scatter about the glass's. Springs kept the hot anions from pairing. So fast a quench leaves more disorder than a real glass has, and the composition may really crystallise or unmix. VASP then calculated the cells in r²SCAN+rVV10 at one k-point, without spin. A cell counts as relaxed if no force is over 0.15 eV/Å. A learned potential proposes how the ions follow a strain or a field, and directions in which it slides are pinned. That can leave one cell's modulus a fifth too high. The moduli are Voigt's averages, an upper bound. Neighbours are counted within 1.32 times the cation's usual distance to its three nearest anions, and their means are over the cations. The mean bond length averages each kind of bond's median. The formation energy is from the elements' crystals and molecules, whose runs had their own cutoff and k-meshes, with no correction. The electrons' responses are plain r²SCAN's. The spectrum is of independent electrons on a finer mesh, with the empty bands raised by HSE06's shift. Tauc's line is fitted where α is 30,000 to 200,000 per cm, and no gap is given where it ends well below the cells' lowest transitions. The index is at 633 nm, from ε∞ in a finite field, with that spectrum's dispersion.", "check_against_measurements": {"summary": "Against measurements on dense films and bulk glasses of oxides and oxynitrides, this method's mean error, and its root-mean-square error in a change, were: density 1% low and 5% (45 cases); Young's modulus 18% low and 21% (29 cases); index 1% high and 3% (34 cases); dielectric constant κ 3% low and 37% (76 cases); Tauc gap 13% low and 23% (31 cases, and 1 with no value). Over amorphous materials of all sorts, they were 1% high and 2% for 50 bond lengths, and 1% high and 13% for 53 coordination numbers. No formation energy or thermal conductivity was compared.", "properties": {"density": {"bar": "met", "least_change_taken_as_resolved": "12%"}, "Young's modulus": {"bar": "missed, with an error in a change of 21% (23% among films), against a bar of 11% and 64% for predicting no change", "least_change_taken_as_resolved": "26%"}, "refractive index": {"bar": "missed, with an error in a change of 4.1% among films, against a bar of 3.5% and 19% for predicting no change", "least_change_taken_as_resolved": "7%"}, "dielectric constant κ": {"bar": "missed, with an error in a change of 37% (45% among films), against a bar of 15% and 90% for predicting no change", "least_change_taken_as_resolved": "57%"}, "Tauc gap": {"bar": "missed, with an error in a change of 23%, against a bar of 9% and 39% for predicting no change", "least_change_taken_as_resolved": "26%"}, "mean bond length": {"bar": "missed, with an error in a change of 2.7% among films, against a bar of 2% and 22% for predicting no change", "least_change_taken_as_resolved": "4%"}, "mean coordination number": {"bar": "missed, with an error in a change of 13% (15% among films), against a bar of 10% and 69% for predicting no change", "least_change_taken_as_resolved": "17%"}}}, "atoms_in_the_cell": {"O": 68, "Si": 27, "Ti": 7}, "density_g_per_cm3": 2.521, "youngs_modulus_gpa": 68.778, "mean_coordination": 4.029, "mean_bond_length_angstrom": 1.664, "formation_energy_ev_per_atom": -3.0, "static_dielectric_constant": 5.608, "refractive_index": 1.62, "tauc_gap_ev": 4.898, "bulk_modulus_gpa": 39.972, "shear_modulus_gpa": 28.345, "electronic_dielectric_constant": 2.57, "hse06_gap_between_levels_at_gamma_ev": 5.104, "failures": [], "structure_from_the_learned_potential": {"cubic_cell_side_angstrom": 11.275, "positions_angstrom": {"O": [[4.409, 8.128, 10.912], [4.243, 4.708, 1.261], [10.039, 2.291, 5.202], [2.696, 9.087, 1.342], [6.223, 9.593, 9.696], [0.233, 3.927, 6.643], [5.658, 4.275, 6.389], [0.933, 3.387, 4.17], [8.302, 11.107, 8.997], [5.053, 0.962, 2.581], [4.079, 1.8, 0.384], [8.055, 9.389, 6.904], [9.965, 10.679, 5.574], [5.037, 10.783, 5.267], [10.912, 6.878, 10.647], [5.434, 8.294, 5.089], [0.422, 10.593, 0.931], [4.228, 1.621, 9.128], [3.005, 2.661, 2.656], [10.039, 0.857, 10.595], [1.049, 1.459, 5.969], [1.174, 4.682, 0.924], [2.603, 7.569, 4.146], [0.755, 1.895, 0.588], [5.765, 9.753, 2.902], [5.119, 10.446, 0.631], [1.077, 9.583, 3.298], [6.191, 7.499, 8.123], [0.174, 3.247, 9.251], [10.332, 5.431, 8.453], [0.349, 7.136, 2.647], [4.743, 7.244, 2.067], [7.363, 0.335, 1.568], [2.562, 0.241, 2.083], [0.379, 8.053, 5.365], [1.658, 5.266, 8.414], [7.965, 0.917, 6.103], [9.762, 5.242, 1.459], [7.405, 6.19, 6.149], [7.107, 5.396, 1.464], [7.526, 10.066, 4.584], [8.374, 4.535, 10.653], [2.755, 3.68, 10.16], [9.887, 0.971, 1.918], [2.538, 6.646, 0.786], [4.247, 6.22, 6.481], [8.996, 7.53, 8.731], [4.913, 1.876, 6.169], [3.651, 10.366, 9.748], [8.223, 2.963, 1.438], [0.761, 10.042, 7.223], [8.32, 2.465, 9.132], [3.393, 0.036, 7.297], [4.265, 5.596, 9.134], [8.011, 1.669, 3.66], [6.012, 3.287, 10.374], [3.427, 3.69, 5.021], [6.291, 0.808, 10.27], [0.269, 7.702, 8.09], [3.459, 3.599, 7.611], [2.591, 8.33, 6.782], [10.293, 1.071, 7.976], [6.945, 4.788, 8.511], [7.867, 3.637, 5.347], [1.763, 0.92, 9.32], [5.981, 11.259, 7.704], [2.542, 5.134, 3.056], [6.083, 5.175, 3.972]], "Si": [[6.828, 4.871, 5.382], [9.251, 1.128, 9.204], [10.903, 0.723, 0.687], [5.896, 11.012, 1.914], [2.457, 3.69, 3.76], [3.651, 1.407, 1.914], [0.274, 4.448, 8.157], [1.668, 10.19, 1.914], [2.67, 5.156, 1.426], [8.389, 4.518, 0.98], [1.062, 8.032, 3.853], [8.377, 10.596, 5.846], [3.628, 7.823, 1.016], [6.716, 11.017, 9.12], [4.839, 0.34, 6.617], [3.058, 4.582, 8.839], [3.21, 0.373, 8.868], [4.317, 3.344, 6.291], [4.851, 9.625, 10.544], [8.44, 2.145, 5.127], [7.417, 3.744, 9.621], [8.37, 1.494, 2.115], [0.26, 2.794, 5.504], [10.475, 6.936, 9.056], [5.138, 1.934, 10.422], [0.981, 8.475, 6.856], [5.953, 9.69, 4.495]], "Ti": [[7.796, 7.648, 7.377], [0.007, 6.143, 1.069], [5.531, 5.839, 7.853], [11.18, 0.206, 6.671], [3.762, 7.634, 5.579], [5.526, 5.61, 2.259], [1.408, 2.452, 10.271]]}}, "structure_relaxed_by_dft": {"cubic_cell_side_angstrom": 11.283, "positions_angstrom": {"O": [[4.414, 8.135, 10.912], [4.244, 4.699, 1.265], [10.045, 2.298, 5.213], [2.709, 9.09, 1.354], [6.224, 9.597, 9.68], [0.244, 3.93, 6.645], [5.661, 4.306, 6.388], [0.931, 3.394, 4.166], [8.314, 11.114, 9.013], [5.074, 0.97, 2.573], [4.082, 1.802, 0.385], [8.053, 9.399, 6.917], [9.969, 10.685, 5.572], [5.042, 10.811, 5.263], [10.913, 6.867, 10.659], [5.428, 8.309, 5.109], [0.439, 10.601, 0.933], [4.224, 1.629, 9.134], [3.019, 2.663, 2.672], [10.072, 0.866, 10.595], [1.054, 1.46, 5.966], [1.165, 4.701, 0.935], [2.605, 7.57, 4.16], [0.767, 1.901, 0.599], [5.762, 9.766, 2.905], [5.133, 10.449, 0.622], [1.093, 9.591, 3.31], [6.205, 7.485, 8.121], [0.171, 3.237, 9.247], [10.333, 5.434, 8.452], [0.358, 7.138, 2.654], [4.756, 7.247, 2.069], [7.376, 0.334, 1.561], [2.58, 0.239, 2.096], [0.372, 8.056, 5.373], [1.653, 5.273, 8.422], [7.969, 0.918, 6.108], [9.763, 5.237, 1.476], [7.453, 6.202, 6.134], [7.105, 5.391, 1.453], [7.522, 10.073, 4.593], [8.385, 4.537, 10.65], [2.737, 3.68, 10.179], [9.9, 0.97, 1.913], [2.553, 6.651, 0.778], [4.237, 6.224, 6.507], [8.992, 7.535, 8.743], [4.919, 1.896, 6.186], [3.653, 10.381, 9.76], [8.229, 2.961, 1.428], [0.764, 10.049, 7.231], [8.33, 2.464, 9.134], [3.403, 0.04, 7.299], [4.254, 5.62, 9.176], [8.028, 1.667, 3.66], [6.022, 3.286, 10.378], [3.411, 3.702, 5.046], [6.291, 0.805, 10.27], [0.257, 7.703, 8.097], [3.489, 3.63, 7.64], [2.589, 8.328, 6.803], [10.301, 1.067, 7.968], [6.941, 4.783, 8.502], [7.864, 3.637, 5.351], [1.756, 0.912, 9.321], [5.999, 11.277, 7.697], [2.549, 5.141, 3.062], [6.082, 5.189, 3.977]], "Si": [[6.842, 4.887, 5.382], [9.267, 1.128, 9.208], [10.925, 0.725, 0.688], [5.908, 11.018, 1.906], [2.46, 3.696, 3.767], [3.664, 1.412, 1.919], [0.27, 4.447, 8.163], [1.684, 10.199, 1.923], [2.671, 5.164, 1.429], [8.392, 4.517, 0.971], [1.063, 8.036, 3.86], [8.38, 10.604, 5.851], [3.642, 7.829, 1.014], [6.724, 11.027, 9.118], [4.848, 0.353, 6.619], [3.051, 4.596, 8.873], [3.21, 0.375, 8.873], [4.323, 3.366, 6.304], [4.858, 9.631, 10.542], [8.445, 2.146, 5.129], [7.424, 3.744, 9.619], [8.382, 1.493, 2.111], [0.261, 2.797, 5.503], [10.474, 6.937, 9.069], [5.141, 1.936, 10.427], [0.974, 8.479, 6.868], [5.947, 9.703, 4.498]], "Ti": [[7.808, 7.65, 7.375], [11.276, 6.146, 1.079], [5.508, 5.836, 7.883], [11.192, 0.204, 6.665], [3.755, 7.639, 5.596], [5.527, 5.604, 2.255], [1.401, 2.438, 10.274]]}}, "run_times": ["melt and quench on the learned potential PET-MAD-S 1.6 (with VASP's single points, to correct its pressure), 6 runs (99 to 102 atoms): 5,680 to 7,002 s each on 4 vCPUs (AMD EPYC, Intel Xeon).", "r²SCAN+rVV10 relaxation in VASP, 6 runs (99 to 102 atoms): 260 to 1,578 s each on 16 vCPUs (AMD EPYC, Intel Xeon).", "r²SCAN response to a field in VASP, 4 runs (99 to 102 atoms): 835 to 1,835 s each on 16 vCPUs (AMD EPYC, Intel Xeon).", "r²SCAN+rVV10 force constants in VASP, 4 runs (99 to 102 atoms): 599 to 1,009 s each on 16 vCPUs (AMD EPYC).", "r²SCAN+rVV10 elastic constants in VASP, 6 runs (99 to 102 atoms): 783 to 1,537 s each on 16 vCPUs (AMD EPYC, Intel Xeon).", "HSE06 levels in VASP, 4 runs (99 to 102 atoms): 143 to 212 s each on 16 vCPUs (AMD EPYC).", "r²SCAN optical spectrum in VASP, 4 runs (99 to 102 atoms): 627 to 891 s each on 16 vCPUs (AMD EPYC).", "r²SCAN response to a field in VASP (again, by damped steps, as the Born charges had missed their sum rule), 2 runs (99 to 102 atoms): 1,043 to 1,167 s each on 16 vCPUs (Intel Xeon)."]}